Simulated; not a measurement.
{"fragment": "CCHCO", "formula": "C3HO", "face": "Ir(111)", "about": "Part of a network of reactions for the thermal atomic layer deposition of Ir on itself. The slab was cut from the crystal at rev-vdW-DF2's lattice (a = 3.859 Å), and is 11.1 Å thick, with its lowest 67% of atoms held. In rev-vdW-DF2's tests of this slab with Cl, CO and an adatom, a finer k-mesh than the energies' moved an energy of adsorption by up to 0.02 eV (1.0%), a wider cell (where the site was the same) by 0.05 eV (2.3%), and more held layers by 0.06 eV (2.9%), where the percentages are of those energies' mean size.", "method": "Plane-wave PAW DFT. rev-vdW-DF2 made the structures and vibrations, from starts that learned potentials proposed, and r²SCAN+rVV10, optB88-vdW and RPBE are single points on those structures. optB88-vdW is close kin to rev-vdW-DF2, so their agreement shows little, and RPBE has no dispersion, so it binds large fragments too weakly. A star marks what is adsorbed. Each fragment is alone in its cell on a clean face, where a film that grows is crowded and rough. Energies are electronic, with no zero-point energy unless they say so. The slab is Ir96, with its lowest 64 atoms held, in a cell of 1.03 nm² by 27.5 Å, with a dipole correction. Its k-mesh is 2×2 shifted for structures and 3×3 shifted for energies, which are extrapolated from a Gaussian smearing of 0.2 eV. Each energy had a search for lower electronic states. rev-vdW-DF2's also tested for a magnet, and the other methods have spin only where it found one. Free molecules and solids were relaxed in rev-vdW-DF2 too, in cells and meshes of their own, and each method has one cutoff for them and the slab. Atoms count as bonded within 1.22 times the sum of their covalent radii plus 0.1 Å, and hollows of different stacking aren't told apart. Wavenumbers are with the slab held still, so by the reduced mass the stretch of a bond to one of its atoms is too low, by up to about half where that atom is much the lighter.", "search": "The learned potential PET-MAD relaxed 112 starts, which were made by docking it at random sites. It then tried 64 changes to the lowest. Another learned potential relaxed 144 more starts. DFT relaxed 3 of the proposed structures.", "known_errors": ["Against 9 binding energies of H, O and small molecules on Ru, Rh and Ir, derived from measurements, the mean absolute error was 0.33 eV (29% of the mean size) in rev-vdW-DF2, 0.49 (43%) in r²SCAN+rVV10, 0.33 (29%) in optB88-vdW and 0.29 (25%) in RPBE. In rev-vdW-DF2, all of them were too strong. RPBE's error is mostly that of NH₃ and two alkanes, which it binds too weakly or not at all. In rev-vdW-DF2, 7 differences between them of over 0.2 eV (0.61 on average) were 25% off, and 100% had the right sign. So rev-vdW-DF2 missed our pass mark (0.2 eV and 25%, with differences under 50% off and 85% right in sign). Trends between faces are barely tested. No measured case had a halogen, a precursor or a large ligand, or was on Mo or a compound.", "A random 75 early fragments were searched again, about three times as hard and from another seed. In rev-vdW-DF2 that found a state over 0.1 eV lower (3% of a mean formation energy) in 6 of them, by at most 0.8 eV. The larger ones among them had had about 50 to 65 starts on PET-MAD, where later ones have 112."], "first_starts_that_became_something_else_on_PET-MAD": {"CCO* + CH*": 2}, "formation_energy_eV": {"reaction": "3 CH4(g) + H2O(g) → CCHCO* + 6.5 H2(g)", "rev-vdW-DF2": 3.51, "r²SCAN+rVV10": 3.87, "optB88-vdW": 3.55, "RPBE": 4.65, "range": "1.14 eV, 29% of their mean size (0.36 eV without RPBE)", "signs": "agree"}, "in_rev-vdW-DF2": {"bonded": "C to 3 Ir; C to 1 Ir (×2)", "bonds_to_the_slab_Å": {"C1–Ir(s)": [1.98, 2.02, 2.09], "C2–Ir(s)": [2.2], "C4–Ir(s)": [2.09]}, "own_bonds_Å": {"C1–C2": 1.43, "C2–H3": 1.09, "C2–C4": 1.51, "C4–O5": 1.2}, "bader_charge_e": -0.49, "bader_charges_e": {"C1": -0.37, "C2": -0.07, "H3": 0.1, "C4": 0.89, "O5": -1.04}, "work_function_eV": {"clean": 5.75, "with_it": 5.8}, "d_band_centre_of_the_bonded_atoms_when_clean_eV": -2.13, "largest_move_of_a_slab_atom_Å": 0.17, "wavenumbers_cm-1": "68 191 266 295 435 474 522 572 635 835 902 1126 1252 1699 3049", "poses_and_their_eV_above_it_on_the_structures_mesh": [["C to 3 Ir; C to 1 Ir (×2)", 0.0], ["C to 3 Ir; C to 1 Ir (×2)", 0.07], ["C to 3 Ir; C to 1 Ir; C to 2 Ir; O to 1 Ir", 0.16]], "structure_Å": "C1 0.00 0.00 1.24; C2 0.35 1.10 2.09; H3 -0.27 1.44 2.92; C4 1.81 1.50 2.10; O5 2.43 1.84 3.07; Ir(s) -1.51 -0.75 0.13; Ir(s) 1.33 -0.82 0.03; Ir(s) -0.16 1.70 0.04; Ir(s) 2.60 1.62 0.17"}, "run_times": ["a search for a fragment's poses with the learned potential PET-MAD (101 atoms): 564 s on 16 vCPUs (AMD EPYC).", "relaxations with a learned potential, and not DFT (101 atoms): 18 s on one shared H100.", "rev-vdW-DF2 relaxation of a slab, 4 runs (96 to 101 atoms): 58 to 165 s each on 16 vCPUs (AMD EPYC).", "rev-vdW-DF2 single point on a slab, with a search for lower electronic states, 3 runs (96 to 101 atoms): 30 to 637 s each on 16 vCPUs (AMD EPYC).", "r²SCAN+rVV10 single point on a slab, with a search for lower electronic states, 2 runs (96 to 101 atoms): 206 to 420 s each on 16 vCPUs (AMD EPYC).", "optB88-vdW single point on a slab, with a search for lower electronic states, 2 runs (96 to 101 atoms): 52 to 110 s each on 16 vCPUs (AMD EPYC).", "RPBE single point on a slab, with a search for lower electronic states, 2 runs (96 to 101 atoms): 39 to 91 s each on 16 vCPUs (AMD EPYC).", "rev-vdW-DF2 force constants of an adsorbate by finite differences in the DFT code (101 atoms): 888 s on 16 vCPUs (AMD EPYC)."]}